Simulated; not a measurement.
{"formula": "Hf2NbTe2", "space_group": "I4/mmm", "property": "optical response and colour of a metal", "method": {"name": "r²SCAN+rVV10", "program": "dft", "known_error": "In our tests on 21 metals, its reflectance near 633 nm missed the measured one by 4 percentage points in the median, but by 19 to 28 in copper, TiN and AuAl₂, and in an earlier test by 38 in VN."}, "notes": ["The spectrum is that of independent particles, without local fields or spin–orbit coupling. The free electrons' damping isn't calculated, but taken as 0.1 eV. The transitions between bands are smeared by 0.1 eV, and their lifetimes, which would smooth peaks and dips, are left out.", "A reflectance is a flat surface's at normal incidence, and the colour is that of its mirror reflection in daylight. They and ε are means over polarisations. The film is free-standing and has that mean ε, and the sunlight is AM1.5G. The sphere is far smaller than the wavelength, and a value for a range is a mean over photon energy.", "Local fields would change ε most for light polarised perpendicular to its layers.", "The lowest plasmon is taken as the first energy at which ε₁ rises through zero with an ε₂ under 2, or under 5 if that zero is sharp. The strongest peak of energy loss can lie far higher. Over 8 eV ε₁ often grazes zero, so the plasmon can be many eV wide, and another zero could have counted. Its energy hasn't been tested against measurement."], "values": {"unscreened_plasma_energy_of_free_electrons_eV": 3.59, "least_unscreened_plasma_energy_over_polarisations_eV": 1.99, "polarisation_of_plasmon_and_onset": "across c", "lowest_plasmon_eV": 18.72, "interband_onset_eV": null, "reflectance_percent": {"450 nm": 41, "550 nm": 41, "633 nm": 39, "650 nm": 39}, "permittivity_at_633_nm": {"ε1": 11, "ε2": 11}, "interband_ε2": {"0.5 eV": 15, "0.75 eV": 18, "1 eV": 18, "1.25 eV": 8.2, "1.5 eV": 6.1, "2 eV": 11, "3 eV": 12, "5 eV": 10}, "colour_CIELAB": {"L*": 70, "a*": -1, "b*": -1, "C*": 1}, "sunlight_absorbed_by_an_opaque_piece_percent": 56, "daylight_through_a_10_nm_film_percent": 34, "width_of_hyperbolic_range_eV": 0.0, "absorption_of_a_small_sphere_in_water_um2_per_um3": {"400 to 700 nm": 11, "700 to 1350 nm": 8.0}, "mean_interband_ε2_from_800_to_2500_nm": 14}, "structure": {"cell": {"a": 3.646, "c": 18.064}, "sites": [["Hf", "4e", 0, 0, 0.4122], ["Nb", "2a", 0, 0, 0], ["Te", "4e", 0, 0, 0.1648]], "relaxed_in": "r²SCAN+rVV10", "starting_structure": "a calculated one from the Open Quantum Materials Database"}, "ground_state": {"method": "r²SCAN+rVV10", "program": "dft", "energy_above_hull_meV_per_atom": 0, "magnetic_order": "none"}, "notes_on_the_results": {"notes": ["The free electrons' plasma energy is 3.59 eV (4.2 across c and 2.0 along c). The plasmon is given for light polarised across c, where the crystal conducts best. That polarisation's ε₁ first rises through zero at 1.42 eV, but with an ε₂ of 6.1 that is too damped to count as a plasmon. The lowest zero that is sharp, or has little loss, is the plasmon at 18.72 eV.", "Up to 8 eV, the mean ε₂ of the transitions between bands has local peaks of 14 at 2.7 eV and 17 at 4.0 eV. For light polarised across c, the ε₂ of the transitions between bands is already over 1 at 0.3 eV, the lowest energy that is looked at, so no onset is given. A clear window, in which it stays under 1 just above the plasmon, is looked for only where the plasmon lies under 5 eV.", "At 633 nm, depending on the polarisation, it reflects 38% across c and 41% along c, a contrast of 3 points.", "Between 0.5 and 5 eV, a small sphere of it in water absorbs with its most prominent peak at 1.37 eV, where its cross-section for each volume is 15 μm² per μm³ and ε is −1.9 + 6.6i for the polarisation that absorbs most. By 5 eV that cross-section has risen further, to 50. The sphere's plasmon needs ε₁ near −3.5 and a small ε₂.", "From 0.45 eV to 1.41 eV, ε₁ is negative for one polarisation and positive for another, and that is the widest of several such stretches. But to count as hyperbolic it has to be larger in size than ε₂ in both, and no such range is 0.05 eV wide. Within that stretch it comes nearest at 0.56 eV, where ε is −30 + 32i across c and 7.1 + 8.0i along c."]}, "run_times": {"this_property": ["r²SCAN+rVV10 single point with independent-particle optics (5 atoms, 576 k-points, 98 bands, k·p interpolation between the k-points): 53 s on 4 vCPUs (AMD EPYC)."]}}